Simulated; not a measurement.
{"film": "amorphous In–Ga–Zn oxide (In:Ga:Zn = 2:3:1)", "defect": "an added H₂ molecule", "series": "H₂ molecules in amorphous In–Ga–Zn oxide (In:Ga:Zn = 2:3:1), from site to site", "method": "Plane-wave PAW DFT in our DFT code, at the one k-point (¼, ¼, ¼) and at the film's own fixed lattice. r²SCAN found the structures, with the middle of a smooth cutoff at 330 eV in the searches and then at 540 eV. HSE06, DD-PBE0 and HISS are single points at those structures, at 510 eV. DD-PBE0 has 1/ε∞ = 0.282 of exact exchange, by the film's calculated ε∞, and HISS is a double range-separated hybrid. An even number of electrons was relaxed without spin, and then tested for a lower magnetic state in r²SCAN, but in the hybrids only at saddles with a narrow gap. \"HSE06, relaxed\" is no single point, but has each structure converged again in HSE06. At each charge DFT relaxed starting structures about the site, and for a full shell that stayed there a learned potential proposed more. The lowest form at the site was taken, which needn't be the lowest in the cell. Where hops were searched, it then settled, step by step, into any lower minimum that it reaches with its electrons kept, either over less than 0.2 eV or, if that minimum is no hop away, by a way no higher than its lowest hop. Values are for the settled form unless they say otherwise. Only intact H₂ was searched, and a split pair may lie lower. Its turning is treated as a harmonic vibration, which is crude in a wide void. A formation energy has the Fermi level at the conduction edge, counts O from ½O₂ and H from ½H₂ at rest, and has Kumagai and Oba's correction for a charge's images. A level (q/q′) is the Fermi level at which those charges tie. Levels are counted from the same method's conduction edge in the perfect cell, with its atoms at rest, so a negative one is in the gap and a positive one in the band. That edge is at Γ, from a 2×2×2 mesh. Electrons that spread over more than a quarter of the atoms are the band's, and give no value. Atoms' shares and charges, lengths and harmonic wavenumbers are r²SCAN's. A free energy adds the ideal gas and three modes for each atom that comes or goes, and no other change in the film's vibrations or edges. To see whether the glass itself had relaxed, each full shell's form was undone, with any missing O put back in the best of up to 25 holes. A form one hop away wasn't, and may include such a gain. It's the end of one of the lowest few hops, and others may end lower. In, Ga and Zn count as bonded to O within 2.65, 2.35 and 2.5 Å, and to H within 2.45, 2.2 and 2.25. A bond to O is broken or made if it passes that by 0.15 Å on both sides. Coordinates are in Å from the O, the vacant site, the H or the middle of two H.", "film's_making": "The film is modelled by 8 cubic, periodic and stoichiometric cells of 174 atoms, with no surface and no hydrogen of their own. A learned potential cooled each from a melt, at 10 K/ps from 1,900 to 700 K, at no pressure. r²SCAN relaxed the cells to zero pressure, though a cube keeps a shear stress of about 1 GPa, and aged them: it put a vacancy (neutral, and +2) or a proton at each O, or a hydride beside each metal atom, relaxed, undid that and relaxed again, and kept any form that was over 0.04 eV lower with no O–O or metal–metal bond. A wider search can still find lower ones. A sputtered or ALD film isn't made so, and its structure may differ.", "known_errors": "At 34 sites r²SCAN's search was repeated with twice the effort and another seed. Of their 60 forms, 49 kept their energy within 0.05 eV. Seven came out lower, by up to 0.4 eV (about 30% of r²SCAN's gap), and four higher, by up to 0.75. Forms in five compositions were relaxed again in cells eight times as large, in r²SCAN at the lower cutoff and with no new search. Some bare vacancies then gave their electrons to the band, and fell by 0.4 to 1.5 eV (30% of r²SCAN's gap or more), so the small cell can hold forms that a film wouldn't. They were all three neutral ones whose filled level lay within 0.3 eV of the conduction edge, three of 13 from there to 0.7, and seven of nine at +1 within 0.6, but none of 13 deeper forms. With electrons kept at the defect, 39 levels moved by 0.05 eV (root mean square; 4% of that gap), and 81 formation energies by 0.06, but 20 others, in which more than five atoms move over 0.5 Å, by 0.18 (15%). At the same structures, 16 r²SCAN levels differed in VASP by 0.04 eV, and 40 formation energies by 0.07 (root mean squares; 3 and 5% of the gap). From each method's conduction edge, 29 levels lay on average 0.57 eV higher in r²SCAN than in the RPA with G₀W₀'s edge, and 0.40 higher in HSE06 (19 and 14% of G₀W₀'s gap). DD-PBE0's and HISS's differed from the RPA's by 2 and 5% of it (root mean squares), though their gaps are 17% wider.", "lab_check": "We found no measured energy of H₂ in such a film, so that is unchecked. In crystalline ZnO, r²SCAN's harmonic H–H stretch was 1.4% under the one that measured lines imply.", "cell": {"atoms": "In24 Ga36 Zn12 O102", "side_Å": 12.95, "film's_density_g/cm³": 5.81}, "site": "cell 5, site 73, an O that was chosen beside its cell's widest void", "cell's_gap_eV": {"r²SCAN": 1.56, "HSE06": 2.67, "DD-PBE0": 3.69, "HISS": 3.62, "HSE06, relaxed": 2.74}, "charges": [{"charge": "0", "starting_structures": "33, of which 6 went to another place or bonding", "hydrogen_is": "H₂", "hydrogen": [{"nearest_O_Å": 2.205, "other_H_Å": 0.747, "Bader_charge_e": -0.01}, {"nearest_O_Å": 2.205, "other_H_Å": 0.747, "Bader_charge_e": -0.01}], "from_the_chosen_site_Å": 2.43, "film's_change": {"furthest_move": "Zn by 0.32 Å", "bonds_broken": "1 Zn–O"}, "atoms_within_3.5_Å_xyz": "H 0.09 -0.29 -0.22; H -0.09 0.29 0.22; O 0.03 -1.79 -1.83; O -0.02 2.13 1.44; Ga -2.02 -0.98 1.40; O -0.49 -1.15 2.44; O 1.09 0.88 -2.36; O -2.57 0.76 0.82; O -1.73 -2.44 0.26; O 2.85 0.75 0.62; Ga 1.74 1.74 1.76; Ga -1.78 -1.94 -1.51; Ga 2.50 1.35 -1.08; O -1.21 2.47 -1.40; Ga 1.49 -0.96 -2.73; Ga -0.15 3.27 -0.11; O 1.79 -2.71 0.55; Ga 0.75 -2.48 2.08; O -2.59 -0.43 -2.16; O 1.67 2.94 -0.39", "H's_wavenumbers_cm⁻¹": [4303, 650, 527, 452, 416, 285], "formation_energy_eV": {"r²SCAN": 0.18, "HSE06": 0.29, "DD-PBE0": 0.27, "HISS": 0.23, "HSE06, relaxed": 0.29}, "to_add_for_a_free_energy_eV": {"for its H, against 0.05 bar of H₂": {"100 °C": 0.62, "250 °C": 0.83, "400 °C": 1.04}}}], "note_on_the_runs": "A run of rough relaxations has up to four, with the time of all and the steps of the longest.", "run_times": ["rough r²SCAN relaxations of a search, in our DFT code, 11 runs (174 to 176 atoms): 76 to 2,069 s each on 4 vCPUs (AMD EPYC, Intel Xeon).", "relaxations with a learned potential, and not DFT (176 atoms): 7 s on one shared H100.", "r²SCAN relaxation and single point, in our DFT code, 2 runs (174 to 176 atoms): 219 to 610 s each on 8 vCPUs (AMD EPYC, Intel Xeon).", "single points in HSE06, DD-PBE0, HISS, with the search for lower states, in our DFT code (176 atoms): 69 s on one H100.", "HSE06 relaxation and single point, in our DFT code (176 atoms): 28 s on one H100.", "r²SCAN force constants by finite differences, in our DFT code (176 atoms): 479 s on 8 vCPUs (Intel Xeon).", "the molecule H₂ in each method, in our DFT code (2 atoms): 59 s on one H200.", "single points in HSE06, DD-PBE0, HISS, with the search for lower states, in our DFT code (174 atoms): 2,368 s on 16 vCPUs (Intel Xeon).", "HSE06 relaxation and single point, in our DFT code (174 atoms): 868 s on 16 vCPUs (Intel Xeon).", "single points in r²SCAN, HSE06, DD-PBE0, HISS, with the search for lower states, in our DFT code (174 atoms): 2,927 s on 32 vCPUs (AMD EPYC).", "single points in HSE06, with the search for lower states, in our DFT code (174 atoms): 46 s on one H100."]}